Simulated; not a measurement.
{"formula": "YBiO2S", "space_group": "P2_1/m", "property": "electric field gradients and quadrupole couplings", "method": {"name": "r²SCAN", "program": "dft", "known_error": "In our tests on 74 crystals, 83 quadrupole couplings of various elements lay typically 10% from the measured ones, and within 25% four times in five, though small ones can be far off."}, "notes": ["The gradients are for atoms at rest. Vzz is the tensor's principal value of largest size. A coupling is the size of eQVzz/h, for the isotope's tabulated quadrupole moment Q (Stone, IAEA, INDC(NDS)-0833, 2021, and for Bi arXiv:2503.19488). A site's number counts its element's sites in the structure's order. The gradients are calculated with harder PAW data than usual, which can change the gradients at elements other than Bi by about a tenth.", "Spin–orbit coupling is left out, which can move the gradients at and beside Bi. In our tests it moved some heavy elements' by next to nothing, and Bi's in Bi₂Se₃ by over half.", "The remaining notes are on the crystal's structure and ground state.", "Without spin–orbit coupling, the gap in r²SCAN of a compound of Pb, Bi or Po can be far wider than the real one, as it is in PbTe and Bi₂Te₃.", "With spin–orbit coupling a gap in r²SCAN is usually too narrow, so it needn't be nearer the real one than the gap without."], "structure": {"cell": {"a": 6.327, "b": 3.95, "c": 7.644, "beta": 105.76}, "sites": [["Y", "2e", 0.1957, 0.25, 0.4294], ["Bi", "2e", 0.1942, 0.25, 0.9095], ["O", "2e", 0.982, 0.25, 0.6301], ["O", "2e", 0.9947, 0.25, 0.119], ["S", "2e", 0.5609, 0.25, 0.3005]], "relaxed_in": "r²SCAN", "starting_structure": "a calculated one from the Alexandria database"}, "values": {"sites": {"Y": {"Vzz_1e21_V_per_m2": 4.1, "asymmetry": 0.18}, "Bi": {"Vzz_1e21_V_per_m2": -28.2, "asymmetry": 0.26, "Vzz_axis": "at 35° to its shortest bond (to O)", "isotope": "209Bi", "quadrupole_coupling_size_MHz": 288, "highest_NQR_line_MHz": 47.7}, "O1": {"Vzz_1e21_V_per_m2": 4.01, "asymmetry": 0.48, "isotope": "17O", "quadrupole_coupling_size_MHz": 2.48, "highest_NQR_line_MHz": 0.715}, "O2": {"Vzz_1e21_V_per_m2": -3.5, "asymmetry": 0.01, "isotope": "17O", "quadrupole_coupling_size_MHz": 2.16, "highest_NQR_line_MHz": 0.649}, "S": {"Vzz_1e21_V_per_m2": -2.1, "asymmetry": 0.3, "isotope": "33S", "quadrupole_coupling_size_MHz": 3.52, "highest_NQR_line_MHz": 1.79}}}, "ground_state": {"method": "r²SCAN", "program": "dft", "energy_above_hull_meV_per_atom": 50, "magnetic_order": "none"}, "notes_on_the_results": {"notes": ["By Löwdin's projections, Bi's p orbital along the axis of Vzz holds 0.65 electrons, and the two across it 0.55 each on average. These counts move charge from anions to cations, so they compare only between sites with like neighbours, and to about 0.03 electron. In our tests an imbalance of under 0.2 electron followed the gradient poorly."]}, "run_times": {"this_property": ["r²SCAN single point with electric field gradients (10 atoms, 200 k-points, 800 eV cutoff): 30 s on 4 vCPUs (AMD EPYC).", "r²SCAN single point (10 atoms, 200 k-points): 17 s on 4 vCPUs (AMD EPYC).", "Together these used 3.1 vCPU-minutes."]}}